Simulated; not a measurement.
{"title": "Diffusion of Cd through V₂N, by V vacancies", "series": ["Cd in conducting nitrides, on a metal's site", "Guests in V₂N, on the V site"], "method": "Plane-wave PAW DFT in our DFT code, in a neutral periodic cell of the ideal crystal, of fixed size, at 0 K, with no zero-point energy or spin–orbit coupling. The learned potential PET-MAD-S 1.6 proposed starting structures, and gives none of the values. r²SCAN relaxed them with quicker settings: a 2×2×2 k-mesh, a smearing of 0.2 eV, coarser grids, larger cores for a host's late metals, and plane waves that fade out around 390 eV. r²SCAN's energies are single points at those structures, on a 6×6×6 mesh (interpolated from a coarser one) with that cutoff at 510 eV and a search for lower electronic and magnetic states, and are extrapolated from a smearing of 0.1 eV to none. PBEsol, RPBE and optB86b-vdW gave single points on the coarse mesh, with spin only where r²SCAN has moments and with those structures stretched to each one's own lattice, and take r²SCAN's correction for the mesh.", "search": "The potential found 24 forms and tried 110 paths between them. r²SCAN then made 20 relaxations, screened the saddles that could matter by single points, and made 23 climbing-image elastic bands, from bent starts. No saddle's vibrations were calculated. The search allows one vacancy, within 5.0 Å of the guest, and at most one host atom on a wrong site, so it leaves out clusters of vacancies. This is diffusion through the perfect lattice, while in a real film grain boundaries are often much faster.", "definitions": "The migration barrier is the highest saddle of the lowest path found on which the guest can travel without end, over the defect's lowest form. The pair has to travel as a whole, so the vacancy must also get round the guest, or leave it and come back. A binding energy is positive where the two attract. The activation energies are the highest saddle over the lone guest on its site, with and without the cost of making the vacancy, and hold at low temperature while few guests are paired. But where a vacancy costs less than the binding energy, most guests on these sites are paired in equilibrium, so the one with equilibrium vacancies counts from the pair, and equals the migration barrier. Clusters aren't allowed for. A guest that prefers another sort of site has to pay that difference too. A removed host atom goes to a reservoir at either of two limits. Each is where the host meets that pure element (body-centred cubic V; N₂ gas) or, if that comes first, where the other element's vacancies cost nothing. Each method has its own limits, which are named as in r²SCAN. These are outer bounds, which ignore antisites, the host's other compounds and any that the guest would form. A relaxation volume is by how much the defect would swell the crystal at a fixed shape (which the bulk modulus also assumes), and directions are on the conventional cell's three axes.", "known_errors": "Against measurements, the main method's activation energies with equilibrium vacancies, taken at a pure element's chemical potential or midway between the two and not at these records' narrower limits, were 51% off on average (2.25 eV, and at worst 101% too high, for Mo in MoSi₂) for 10 cases in TiC, ZrC, NbC, NiAl, MoSi₂, TiSi₂, CoSi₂ and TiN, and 9 were too high. That misses our mark for the values. The other functionals erred alike. The cell's size and the search's limits explain a part. The rest, which wasn't tested, is probably that real samples are off stoichiometry, and diffuse by clusters of defects or along boundaries. So diffusion in a real film may be many decades faster. The barrier wasn't checked apart from the other terms. In tests, a final mesh 1.6 times as dense moved 9 barriers by 0.01 eV on average (0.4% of their size, and 0.03 eV at most), and 21 vacancies' formation energies by 0.03 eV on average (1.4% of their size, and 0.13 eV at most). Cells of twice the size moved 14 barriers by 0.09 eV on average (3.0% of their size, and 0.39 eV at most), and 12 vacancies' formation energies by 0.07 eV on average (2.3% of their size, and 0.29 eV at most). VASP in our DFT code's place moved 7 barriers by 0.01 eV on average (0.3% of their size, and 0.02 eV at most), and 4 vacancies' formation energies by 0.01 eV on average (0.3% of their size, and 0.02 eV at most). The search can miss a lower path or form. Of 53 routes that a test searched again, twice as hard and with other potentials, 4 ended with a saddle or a resting form over 0.1 eV lower, and 2 with one that much higher, by up to 23% of the barrier. Binding energies are less sure in proportion. The denser mesh moved 7 of them by 0.03 eV on average (9% of their size, and 0.06 eV at most), and the larger cells moved 10 by 0.04 eV (10%, and 0.14 eV at most).", "host": {"name": "V₂N", "structure": "ε-Fe₂N type, a hexagonal metal with half its octahedral holes filled", "space_group": "P-31m (162)", "r²SCAN lattice constants, Å": [4.876, 4.876, 4.515], "r²SCAN bulk modulus, GPa": 287, "supercell": "108 sites, at least 10.75 Å from their images", "formation energy, eV per atom": {"r²SCAN": -1.1, "PBEsol": -1.12, "RPBE": -0.85, "optB86b-vdW": -1.1}, "r²SCAN mean Bader charges, e": {"V": 0.89, "N": -1.79}, "r²SCAN chemical potentials, in eV from the pure elements'": {"V-rich": {"V": 0.0, "N": -3.29}, "N-rich": {"V": -1.64, "N": 0.0}}}, "values": {"migration barrier, eV": {"r²SCAN": 2.88, "PBEsol": 3.01, "RPBE": 2.77, "optB86b-vdW": 2.89}, "vacancy's formation energy, eV": {"against pure V": {"r²SCAN": 2.77, "PBEsol": 3.0, "RPBE": 2.48, "optB86b-vdW": 2.88}, "V-rich": {"r²SCAN": 2.77, "PBEsol": 3.0, "RPBE": 2.48, "optB86b-vdW": 2.88}, "N-rich": {"r²SCAN": 1.13, "PBEsol": 1.31, "RPBE": 1.21, "optB86b-vdW": 1.23}}, "activation energy with equilibrium vacancies, eV": {"V-rich": {"r²SCAN": 5.02, "PBEsol": 5.39, "RPBE": 4.67, "optB86b-vdW": 5.13}, "N-rich": {"r²SCAN": 3.38, "PBEsol": 3.7, "RPBE": 3.39, "optB86b-vdW": 3.48}}, "binding energy of the lowest pair, eV": {"r²SCAN": 0.63, "PBEsol": 0.62, "RPBE": 0.59, "optB86b-vdW": 0.64}, "activation energy at a fixed concentration of vacancies, eV": {"r²SCAN": 2.25, "PBEsol": 2.39, "RPBE": 2.18, "optB86b-vdW": 2.25}, "r²SCAN binding energy of a pair 4.51 Å apart, partly with the quicker settings, eV": 0.02, "the path's highest hop that moves the guest": {"in which": "the guest moves 2.97 Å", "its top over the lowest pair, eV": {"r²SCAN": 1.18, "PBEsol": 1.24, "RPBE": 1.16, "optB86b-vdW": 1.2}}, "directions": "That barrier is for travel in all three dimensions.", "agreement": "r²SCAN, PBEsol, RPBE and optB86b-vdW put the migration barrier from 2.77 to 3.01 eV, a spread of 8% of r²SCAN's value."}, "rates": {"about": "Each is log₁₀ of a rate in s⁻¹, as ν exp(−E/kT) with that functional's energy. ν is 5.8 THz, the frequency in a sine-shaped well of the limiting hop's r²SCAN height, length and mass. That leaves out the entropy and the number of equivalent hops, which can add two or more decades, and an error of 0.1 eV is 0.75 decades at 400 °C.", "one pair's passages over the highest saddle": {"100 °C": {"r²SCAN": -26.1, "PBEsol": -27.9, "RPBE": -24.7, "optB86b-vdW": -26.3}, "400 °C": {"r²SCAN": -8.8, "PBEsol": -9.8, "RPBE": -8.0, "optB86b-vdW": -8.9}, "800 °C": {"r²SCAN": -0.8, "PBEsol": -1.4, "RPBE": -0.3, "optB86b-vdW": -0.8}}}, "the lowest form, in r²SCAN": {"form": "The guest lies off the sites, 0.7 Å from the nearest. Empty site: V (2.0 Å from the guest).", "guest's nearest atoms' distances, Å": {"N": [2.25, 2.35, 2.35, 2.89], "V": [2.61, 2.61, 2.61, 2.61, 2.87, 2.87]}, "guest's Bader charge, e": 0.34, "guest's Bader volume, Å³": 15.7, "guest's moment, μB": 0.0, "relaxation volume, Å³": 3.3, "atoms around the guest (x y z from it, Å)": "N -1.08 1.86 0.66; N -1.03 -1.11 -1.80; N 1.48 0.34 -1.80; V -1.90 0.39 1.74; V 0.61 1.84 1.74; V 2.29 -1.09 -0.61; V -0.20 -2.53 -0.61; V 2.21 1.73 -0.59; V -2.60 -1.05 -0.59; N 1.42 -2.46 0.51; V 0.60 -1.04 -2.87; N 1.41 0.39 2.82; N -1.04 -1.03 2.82; V -2.66 1.76 -0.52; V -0.20 3.19 -0.52; V 2.97 0.35 1.64; V -1.80 -2.40 1.64; V 0.66 1.74 -2.89; V -1.84 0.30 -2.89"}, "the highest saddle, in r²SCAN": {"on a hop in which": "an atom of V moves 2.71 Å", "that atom's nearest atoms' distances, Å": {"N": [1.9, 2.09, 2.33], "V": [2.31, 2.41]}, "guest's nearest atoms' distances, Å": {"N": [2.21, 2.23, 2.27], "V": [2.65, 2.68, 2.74, 2.76, 2.78]}, "guest's Bader charge, e": 0.23, "guest's Bader volume, Å³": 15.4, "guest's moment, μB": 0.0, "relaxation volume, Å³": 7.4, "atoms around the guest (x y z from it, Å)": "N -0.94 -1.43 -1.40; N 1.71 0.16 -1.42; N -0.91 1.80 1.06; V 0.85 -1.30 2.15; V -1.64 0.27 2.10; V 0.79 1.65 2.04; V -2.52 -1.10 -0.18; V 2.51 -1.17 -0.18; V 0.75 -1.22 -2.49; V 2.42 1.59 -0.21; V -2.48 1.66 -0.13; V -1.66 0.12 -2.50; V 0.00 3.05 -0.16; V 0.85 1.57 -2.50; N 1.65 -2.55 0.92; V -1.36 -3.20 0.05"}, "path": {"about": "Energies here are r²SCAN's with the quicker settings, over form A, which is the lowest with the final ones. These hops can be repeated without end, and each round advances the guest by 4.51 Å along [0 0 1] on average.", "forms": {"A": {"energy, eV": 0.0, "form": "The guest lies off the sites, 0.7 Å from the nearest. Empty site: V (2.0 Å from the guest)."}, "B": {"energy, eV": 0.66, "form": "The guest is on a site of V, 0.18 Å from its centre. Empty site: V (3.8 Å from the guest)."}, "C": {"energy, eV": 0.59, "form": "The guest is on a site of V, 0.17 Å from its centre. Empty site: V (4.8 Å from the guest)."}, "D": {"energy, eV": 0.32, "form": "The guest is on a site of V, 0.33 Å from its centre. Empty site: V (2.6 Å from the guest)."}, "E": {"energy, eV": 0.4, "form": "The guest is on a site of V, 0.26 Å from its centre. Empty site: V (2.6 Å from the guest)."}, "F": {"energy, eV": 0.64, "form": "The guest is on a site of V, 0.16 Å from its centre. Empty site: V (5.0 Å from the guest)."}, "G": {"energy, eV": 0.59, "form": "The guest is on a site of V, 0.13 Å from its centre. Empty site: V (2.9 Å from the guest)."}}, "hops": [{"from": "A", "to": "B", "in which": "an atom of V moves 2.72 Å", "top, eV": 2.9}, {"from": "B", "to": "C", "in which": "an atom of V moves 2.66 Å", "top, eV": 2.82}, {"from": "C", "to": "D", "in which": "an atom of V moves 2.71 Å", "top, eV": 2.92}, {"from": "D", "to": "E", "in which": "the guest moves 2.38 Å", "top, eV": 0.89}, {"from": "E", "to": "F", "in which": "an atom of V moves 2.81 Å", "top, eV": 2.89}, {"from": "F", "to": "G", "in which": "an atom of V moves 2.72 Å", "top, eV": 2.86}, {"from": "G", "to": "G", "in which": "the guest moves 2.97 Å", "top, eV": 1.23}, {"from": "G", "to": "F", "in which": "an atom of V moves 2.72 Å", "top, eV": 2.86}, {"from": "F", "to": "E", "in which": "an atom of V moves 2.81 Å", "top, eV": 2.89}, {"from": "E", "to": "D", "in which": "the guest moves 2.38 Å", "top, eV": 0.89}, {"from": "D", "to": "C", "in which": "an atom of V moves 2.71 Å", "top, eV": 2.92}, {"from": "C", "to": "B", "in which": "an atom of V moves 2.66 Å", "top, eV": 2.82}, {"from": "B", "to": "A", "in which": "an atom of V moves 2.72 Å", "top, eV": 2.9}, {"from": "A", "to": "A", "in which": "the guest moves 1.34 Å", "top, eV": 0.07}]}, "run_times": ["r²SCAN relaxation of the perfect supercell, in our DFT code (108 atoms): 55 s on 16 vCPUs (AMD EPYC).", "r²SCAN single points at the full cutoff, on the fine mesh with a search for lower electronic states, and on the coarse mesh, in our DFT code, 2 runs (107 to 108 atoms): 657 to 684 s each on 16 vCPUs (AMD EPYC).", "single points in PBEsol, RPBE, optB86b-vdW, in our DFT code, 2 runs (107 to 108 atoms): 103 to 105 s each on 8 vCPUs (AMD EPYC).", "relaxations of a reference crystal or molecule in each functional, in our DFT code, 8 runs (1 to 9 atoms): 8 to 49 s each on 8 vCPUs (AMD EPYC).", "a search for forms and paths with the learned potential PET-MAD-S 1.6, which only proposes structures (107 atoms): 903 s on 8 vCPUs (AMD EPYC).", "a stretch of the search for the lowest path, which is many r²SCAN relaxations and elastic bands, in our DFT code (107 atoms): 574 s on one H100.", "r²SCAN single points at the full cutoff, on the fine mesh with a search for lower electronic states, and on the coarse mesh, in our DFT code, 9 runs (107 to 108 atoms): 37 to 50 s each on one H100.", "single points in PBEsol, RPBE, optB86b-vdW, in our DFT code, 2 runs (107 to 108 atoms): 11 to 154 s each on one H100.", "a search for single sites' forms with the learned potential PET-MAD-S 1.6, which only proposes structures, 2 runs (107 to 108 atoms): 91 to 533 s each on 4 vCPUs (AMD EPYC).", "r²SCAN relaxations of one site, in our DFT code, 2 runs (107 to 108 atoms): 119 to 436 s each on 8 vCPUs (AMD EPYC, AMD EPYC 9755)."]}